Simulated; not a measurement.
{"formula": "Cu2HgSiTe4", "space_group": "I-42m", "property": "relaxed structure and formation energy", "method": {"name": "r²SCAN+rVV10", "program": "dft", "known_error": "On compounds with a large volume per atom in our tests, it missed measured formation enthalpies by 0.06 eV per atom and volumes by 1.7% on average. Its competing phases and elements may have used one too. Put on one zero, their energies agreed within 0.13 meV per atom in nine of ten, but about one magnetic run in fifty ended in another state."}, "notes": ["A learned potential took the relaxation's first steps, and DFT finished it. No distortion of lower symmetry was looked for, except any that an order of spins or orbitals brings, so the crystal may be unstable against one.", "The values with spin–orbit coupling rest on a further run, with no atom moved. All the others leave it out.", "The hull is built from a list of measured and predicted phases of these elements, in the same method. Most of those were relaxed by a learned potential and then loosely by DFT, which in a few left the potential's cell as it was.", "In our tests the cohesive energies of 22 transition metals missed by 0.4 eV per atom on average, and a compound carries its elements' errors in proportion.", "Our list of phases has no other structure of this formula, so none was compared.", "Its two gaps alone don't show whether spin–orbit coupling has inverted the bands.", "r²SCAN+rVV10 puts Cu's and Ag's filled d levels too high, so such a compound's gap is typically 0.6 to 1.1 eV too narrow, and can close.", "With spin–orbit coupling a gap in r²SCAN+rVV10 is usually too narrow, unless the bands are inverted, so it needn't be nearer the real one than the gap without."], "caution": "Some of these results are doubtful; see the notes after them.", "values": {"formation_energy_eV_per_atom": -0.127, "energy_above_hull_meV_per_atom": 0, "cohesive_energy_eV_per_atom": 3.11, "band_gap_eV": 0.3, "gap_is_direct": false, "least_direct_gap_eV": 0.34, "density_g_per_cm3": 6.53, "volume_Å3_per_atom": 27.54, "magnetic_order": "none", "formation_energy_with_spin_orbit_eV_per_atom": -0.125, "band_gap_with_spin_orbit_eV": 0.14, "least_direct_gap_with_spin_orbit_eV": 0.19, "dimensions_of_bonding": 3, "is_polar": false, "nearest_neighbours_Å": {"Si–Te": 2.55, "Cu–Te": 2.56, "Hg–Te": 2.83}, "neighbours": {"Cu": "4 Te at 2.56 Å [CuTe₄ tetrahedron, angles 106 to 116°]", "Hg": "4 Te at 2.83 Å [HgTe₄ tetrahedron]", "Si": "4 Te at 2.55 Å [SiTe₄ tetrahedron, angles 102 to 113°]", "Te": "1 Si at 2.55 Å, 2 Cu at 2.56 Å and 1 Hg at 2.83 Å"}, "lowest_mixture_of_other_formulas": [{"formula": "Cu3SiTe4", "space_group": "I-42m", "share_of_atoms": 0.571, "formation_energy_eV_per_atom": -0.115, "structure_is_from": "Alexandria"}, {"formula": "Hg2SiTe4", "space_group": "I-4", "share_of_atoms": 0.312, "formation_energy_eV_per_atom": -0.147, "structure_is_by_analogy": true}, {"formula": "HgTe", "space_group": "F-43m", "share_of_atoms": 0.071, "formation_energy_eV_per_atom": -0.161, "structure_is_from": "the Materials Project"}, {"formula": "Cu4Si", "space_group": "P2_13", "share_of_atoms": 0.045, "formation_energy_eV_per_atom": -0.088, "structure_is_from": "our own calculations"}], "energy_above_that_mixture_meV_per_atom": 0}, "measured": ["Measured: density 6.551 g/cm³ (stannite, 300 K, X-ray).", "Measured: density 6.5416 g/cm³ (tetragonal, calculated from X-ray cell)."], "structure": {"cell": {"a": 6.116, "c": 11.78}, "sites": [["Cu", "4d", 0, 0.5, 0.25], ["Hg", "2a", 0, 0, 0], ["Si", "2b", 0, 0, 0.5], ["Te", "8i", 0.2295, 0.2295, 0.3646]], "relaxed_in": "r²SCAN+rVV10", "before_relaxation": {"source": "a calculated one from the Materials Project", "space_group": "I-42m", "cell": {"a": 6.2, "c": 11.972}, "sites": [["Cu", "4d", 0, 0.5, 0.25], ["Hg", "2a", 0, 0, 0], ["Si", "2b", 0, 0, 0.5], ["Te", "8i", 0.2286, 0.2286, 0.3645]]}}, "notes_on_the_results": {"notes": ["With a gap as narrow as this crystal's, r²SCAN+rVV10 can put the wrong valley lowest, as it does in Ge.", "Through its 4 Te, Cu shares corners with 4 Cu (Cu–Te–Cu 116°), 4 Hg and 4 Si. Through its 4 Te, Hg shares corners with 8 Cu and 4 Si. Through its 4 Te, Si shares corners with 8 Cu and 4 Hg.", "The formation energy is relative to fcc Cu, solid Hg, diamond Si and trigonal Te.", "The relaxed crystal is itself among the listed phases, one from the Materials Project, and the Materials Project or the COD lists a sample in its space group.", "No moments survive from a start with parallel spins.", "The band gap is indirect, from Γ to the zone-boundary point k = (0.5, 0.5, 0). The least direct gap lies at Γ. Here k is in the reciprocal axes of the conventional cell."]}, "run_times": {"relaxation_and_ground_state": ["r²SCAN+rVV10 single point, 6 runs (8 atoms): from 8 s (75 k-points, light settings) to 16 s (200 k-points) on 4 vCPUs (AMD EPYC), summing to 73 s.", "r²SCAN+rVV10 relaxation (8 atoms, 75 k-points, 5 steps): 16 s on 4 vCPUs (AMD EPYC).", "r²SCAN+rVV10 single point with band energies, 3 runs (8 atoms, 5×5×5 k-mesh): from 9 s (bands at 3 k-points) to 24 s (bands at 70 k-points) on 4 vCPUs (AMD EPYC), summing to 43 s.", "r²SCAN+rVV10+SOC single point with band energies, 2 runs (8 atoms, 75 k-points): 11 s (bands at 7 k-points) and 17 s (with a search for the band edges over many further k-points) on 16 vCPUs (AMD EPYC).", "Together these used 16 vCPU-minutes."]}}